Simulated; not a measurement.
{"series": "A radical breaks one of a surface atom's bonds (the etchant: Cl; the surface: Ge(111), with one F on each top Ge atom; the site: 1; the atom's end groups at first: F; the atom that the radical attacks: the reacting one; the kind of bond: one to the solid; the earlier steps' gas: F₂)", "what_changes": "the number of earlier steps on that atom", "about": "These values are gathered from the members' own records, and the series may have further members that aren't given here. A pair of members is compared in the methods that have both. The methods disagree on it if two put it in opposite orders, each by more than any stated margin, and it's otherwise too close to tell if one is within that margin. Signs are counted likewise. A percentage is null where the mean size is within the margin. Agreement between methods doesn't show that they're right.", "quantities": [{"quantity": "the reaction energy, in eV", "methods_and_checks": [{"for": ["1, (*Ge)₂GeF₂, bond to *Ge (a back bond)"], "about": "Plane-wave PAW DFT on slabs in the DFT code, with no zero-point terms. A learned potential proposed the structures, r²SCAN+rVV10 converged them, and any other method is a single point on those. For five abstractions of H from silanes and germane by H or Br atoms in the gas, whose measured activation energies are 0.03 to 0.22 eV, r²SCAN+rVV10 and HSE06-D3(BJ) gave no barrier, and CCSD(T) on r²SCAN+rVV10's paths was 67% too low, so all missed our mark. The highest step of one atom's removal didn't predict the measured activation energies of eight whole etches of Si and SiO₂, and missed our mark. Three of those, all by halogens or their atoms, had a stage for which no path to a stable product was found, and the other five were off by 0.8 eV on average (about 80%). RPBE has no dispersion term, so can put a state that dispersion binds, as it does a large adsorbed molecule, far too high. The methods' agreement is therefore also counted without it. A value “on a cluster” is a hybrid's on the slab, corrected to the named method on a cluster that is cut from it, and so isn't independent of that hybrid's."}, {"for": ["2, (*Ge)GeF₃, bond to *Ge (a back bond)"], "about": "Plane-wave PAW DFT on slabs in the DFT code, with no zero-point terms. A learned potential proposed the structures, r²SCAN+rVV10 converged them, and any other method is a single point on those. For five abstractions of H from silanes and germane by H or Br atoms in the gas, whose measured activation energies are 0.03 to 0.22 eV, r²SCAN+rVV10 and HSE06-D3(BJ) gave no barrier, and CCSD(T) on r²SCAN+rVV10's paths was 67% too low, so all missed our mark. The highest step of one atom's removal didn't predict the measured activation energies of eight whole etches of Si and SiO₂, and missed our mark. Three of those, all by halogens or their atoms, had a stage for which no path to a stable product was found, and the other five were off by 0.8 eV on average (about 80%). RPBE has no dispersion term, so can put a state that dispersion binds, as it does a large adsorbed molecule, far too high. The methods' agreement is therefore also counted without it."}], "members": [{"member": "1, (*Ge)₂GeF₂, bond to *Ge (a back bond)", "note": "Its own record lists a doubt. In the surface before the step F74 lies 1.8 Å under Ge46, where it may not get directly from the gas.", "r²SCAN+rVV10": -2.03, "HSE06-D3(BJ)": -1.9, "rev-vdW-DF2": -2.05, "RPBE": -1.76, "ωB97M-V on a cluster": -1.93}, {"member": "2, (*Ge)GeF₃, bond to *Ge (a back bond)", "note": "Its own record lists a doubt. A search for the etchant's first reaction there has a record of its own. In the surface before the step F76 lies 2.4 Å under Ge46, where it may not get directly from the gas. Earlier steps left its group in a pit, and the value includes the relief of any strain there.", "r²SCAN+rVV10": -1.82, "HSE06-D3(BJ)": -1.92, "rev-vdW-DF2": -1.97, "RPBE": -2.78}], "agreement": {"margin": 0.03, "all methods but RPBE and ωB97M-V on a cluster": {"on_each_member's_sign": {"agree": 2, "disagree": 0}, "on_each_pair's_order": {"agree": 0, "disagree": 0, "too_close_to_tell": 1}}, "all methods": {"on_each_member's_sign": {"agree": 2, "disagree": 0}, "on_each_pair's_order": {"agree": 0, "disagree": 1}}, "HSE06-D3(BJ) against r²SCAN+rVV10": {"on_each_member's_sign": {"agree": 2, "disagree": 0}, "on_each_pair's_order": {"agree": 0, "disagree": 0, "too_close_to_tell": 1}, "mean_difference": 0.015, "mean_absolute_difference_as_percent_of_the_mean_size": 6.0, "mean_absolute_difference_in_changes_between_members_as_percent_of_their_mean_size": 109.5}, "rev-vdW-DF2 against r²SCAN+rVV10": {"on_each_member's_sign": {"agree": 2, "disagree": 0}, "on_each_pair's_order": {"agree": 1, "disagree": 0}, "mean_difference": -0.085, "mean_absolute_difference_as_percent_of_the_mean_size": 4.4, "mean_absolute_difference_in_changes_between_members_as_percent_of_their_mean_size": 61.9}, "RPBE against r²SCAN+rVV10": {"on_each_member's_sign": {"agree": 2, "disagree": 0}, "on_each_pair's_order": {"agree": 0, "disagree": 1}, "mean_difference": -0.345, "mean_absolute_difference_as_percent_of_the_mean_size": 31.9, "mean_absolute_difference_in_changes_between_members_as_percent_of_their_mean_size": 585.7}}}]}